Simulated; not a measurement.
{"formula": "MgZrO3", "space_group": "Pnma", "property": "orbital make-up of the electronic states", "method": {"name": "r²SCAN, with Löwdin's projections of the states", "program": "our DFT code", "known_error": "In our tests on 61 crystals, our DFT code and VASP agreed within 0.05 eV on a centre and 1 point on a share nine times in ten, but another choice of orbitals often changes a share by 10 to 60% of itself, and typically moves a centre by 0.1 eV, or by 0.3 for an early metal's d and 0.7 for a metal's p."}, "notes": ["Our DFT code projects the states on free atoms' orbitals, made orthogonal by Löwdin's method, and our own script averages over energy, so counts and shares are approximate.", "A shell's centre is the mean energy of the middle 80% of its filled states, over all its element's atoms, and its marks are the means around their 10% and 90% points. Its count includes its share of the bonds, so a formally empty shell has one too.", "What a shell has below the lowest energy that is counted, as in the 2s bands of N, O and F, is left out, so its count can be short.", "Energies are from the valence-band top, and states are counted down to −12 eV. A shell may have gaps between its marks, so its centre is a mean and needn't be a level. Weight in a distant band can pull a mark far out, and the centre too.", "The shares of the highest filled and the lowest empty state are means over any states that are degenerate with them. Those within 0.3 eV can differ, since a flatter band nearby can outweigh that state.", "The rest of the states lies in shells that aren't named, such as most elements' outer s, or in no orbital, as between the atoms. Most metals' empty p shells aren't projected on, so their neighbours' counts and shares take in part of that weight.", "The remaining notes are on the crystal's structure and ground state.", "The gap in r²SCAN is typically 20 to 30% too narrow, by our tests."], "caution": "The crystal's structure or ground state is in some doubt; see the notes after the results.", "structure": {"cell": {"a": 5.48, "b": 7.848, "c": 5.328}, "sites": [["Mg", "4c", 0.0369, 0.25, 0.4952], ["Zr", "4a", 0, 0, 0], ["O", "4c", 0.4136, 0.25, 0.3671], ["O", "8d", 0.1727, 0.5715, 0.3324]], "relaxed_in": "r²SCAN", "starting_structure": "a calculated one from the Open Quantum Materials Database"}, "values": {"filled_shells": {"Zr 4d": {"electrons_per_atom": 1.8, "centre_eV": -3.11, "lower_mark_eV": -4.2, "upper_mark_eV": -1.3}, "O 2p": {"electrons_per_atom": 5.1, "centre_eV": -1.99, "lower_mark_eV": -3.8, "upper_mark_eV": -0.6}}, "shares_within_0.3_eV_of_the_valence_band_top_percent": {"O 2p": 96, "Zr 4d": 2, "the rest": 2}, "shares_within_0.3_eV_of_the_conduction_band_bottom_percent": {"Zr 4d": 92, "O 2p": 6, "the rest": 2}, "shares_of_the_highest_filled_state_percent": {"O 2p": 98, "the rest": 2}, "shares_of_the_lowest_empty_state_percent": {"Zr 4d": 97, "O 2p": 2, "the rest": 1}}, "ground_state": {"method": "r²SCAN", "program": "our DFT code", "energy_above_hull_meV_per_atom": 131, "magnetic_order": "none"}, "notes_on_the_results": {"notes": ["The remaining notes are on the crystal's structure and ground state.", "Another structure of this formula, one from Alexandria in space group R3c, lies 84 meV per atom below the crystal."]}, "run_times": {"this_property": ["Our DFT code, r²SCAN single point with density of states (20 atoms, 100 k-points, 770-point k-mesh for the density of states): 23 s on 16 vCPUs (AMD EPYC)."]}}